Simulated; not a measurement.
{"subject": "Diffusion of Ta along the Σ3 (112)[1-10] symmetric tilt boundary of Cu (fcc)", "series": ["Solutes and the host's own atoms diffusing along the Σ3 (112)[1-10] symmetric tilt boundary of Cu (fcc), in which the moving element changes", "Diffusion of Ta along grain boundaries of Cu (fcc), in which the boundary changes", "Diffusion of Ta along the Σ3 (112)[1-10] symmetric tilt boundary of metals, in which the host changes"], "method": "Plane-wave PAW r²SCAN, at a cutoff of 450 eV, with no spin–orbit coupling, zero-point energy, tunnelling or entropy. The periodic cell has 232 sites and one defect, 8.0 Å from its images. Its size is fixed, as are the atoms at its second boundary, 21.3 Å away. The perfect crystal's cell has 108 sites, and meshes that are about as dense. A learned potential proposed the defect's forms and the hops between them, some of several atoms at once, within about 4.5 Å of the boundary. An optimiser of ours then relaxed on r²SCAN's forces the forms that might be lowest, and the forms and saddles of the lowest routes, aiming at 0.03 eV/Å, on 6 k-points and with a Gaussian smearing of 0.25 eV. It passed by those of the host's hops that the potential, corrected by the case's DFT results, put about 0.3 eV or more under their route's top. Hops in which atoms pass from site to site in a ring round the cell were left out. Each relaxed hop was traced from end to end, in steps that move no atom by more than about 1 Å, so a short one may have no points but its ends and its top. No frequencies were calculated. Each energy is a single point on 21 k-points, with a search for lower electronic states, extrapolated from a smearing of 0.15 eV. There the program solves a few k-points and interpolates to the rest, and the search's trials take a coarser mesh. The other methods are such single points on r²SCAN's deciding structures, on 21 k-points, scaled to their own volume of Cu: PBEsol (360 eV, lengths × 0.9964) and RPBE (360 eV, lengths × 1.0269). Lengths, charges and moments are r²SCAN's. A route is a chain of hops that carries Ta on without end, at least partly along the named direction, and its migration barrier is its highest point over that defect's lowest form. A guest and its vacancy or extra atom travel together, within about half the cell's width, so routes on which they part are left out. Each activation energy counts from the lowest state in its own cell, so where the boundary binds the mover it can have a higher one than the crystal and still carry more. An activation energy adds the cost of forming that defect from the lowest state of Ta in the same cell, with the host's atoms taken from or given to the perfect crystal.", "known_errors": "In random cases without a gap, a second search, twice as hard and on another potential, changed the easiest direction's value by 0.03 eV on average (2% of the mean value), and by over 0.1 eV in 4 of 32, and the other direction's by 0.02 eV on average (1% of the mean value), and by over 0.1 eV in 3 of 32. In tests, mostly of metals' grain boundaries, a new search in a cell of about twice the area changed the easiest direction's value by 0.15 eV on average (8% of the mean value), and by over 0.1 eV in 7 of 12, and the other direction's by 0.13 eV on average (6% of the mean value), and by over 0.1 eV in 3 of 11. One ordered boundary or interface at 0 K isn't a real one, which is more disordered and has many routes.", "lab_check": "This sort missed its lab check, of activation energies in metals. Differences between guests in one metal were off by 0.41 eV, or 148% of their measured size. Differences between metals' self-diffusion were off by 0.50 eV, or 54% of their measured size. Most guests' measurements are of the triple product, which includes segregation, and were compared with the route's top over the guest in the perfect crystal. The median of three of our higher-energy boundaries stood for a polycrystal. Each was taken in its easiest direction, though a real polycrystal needs the harder ones too.", "clean_boundary": {"method": "r²SCAN", "crystal": "fcc", "sigma": 3, "disorientation_deg": 60.0, "energy_J_m2": 0.657, "excess_volume_A": 0.1, "work_of_separation_J_m2": 2.94, "roomiest_hole_radius_A": 1.91, "roomiest_hole_radius_in_the_bulk_A": 1.79, "repeat_in_coincidence_cells": 1, "found_by": "A search of 1,000 trials on interatomic potentials, ranked by the learned PET-MAD, varied the grains' slide, the boundary's number of atoms and its repeat, at the crystal's composition. r²SCAN relaxed the lowest candidates, and this is the lowest of those that ended soundly, or the simplest that ties with it."}, "doubts": ["Some of these results are doubtful; see the notes after them."], "in_the_perfect_crystal": [{"defect": "Ta on a site", "searched": {"PET-MAD": {"starts": 5, "forms": 1}, "r²SCAN": {"forms": 1}}, "forms": [{"form": "A", "Ta": {"neighbours_A": {"Cu": [2.59, 2.59, 2.59, 2.59, 2.59, 2.59, 2.59, 2.59, 2.59, 2.59, 2.59, 2.59]}, "next_atom_beyond_those_A": 3.57, "Voronoi_volume_A3": 12.3, "from_the_nearest_Cu_site_A": 0.0, "Bader_charge_e": 1.18, "moment_muB": 0.0}, "over_the_lowest_form_eV": {"r²SCAN": 0.0}}], "lowest_form_over_the_lowest_state_of_Ta_here_eV": {"r²SCAN": 0.0, "PBEsol": 0.0, "RPBE": 0.0}}, {"defect": "Ta in place of Cu, with one Cu vacancy", "searched": {"PET-MAD": {"starts": 20, "forms": 6, "paths": 8}, "r²SCAN": {"forms": 6, "paths": 2}}, "forms": [{"form": "A", "Ta": {"neighbours_A": {"Cu": [2.59, 2.59, 2.59, 2.59, 2.59, 2.59, 2.59, 2.59, 2.6, 2.6, 2.6, 2.6]}, "next_atom_beyond_those_A": 3.57, "Voronoi_volume_A3": 12.3, "from_the_nearest_Cu_site_A": 0.01, "Bader_charge_e": 1.18, "moment_muB": 0.0}, "emptiest_Cu_site_before_it_was_emptied": {"neighbours_A": {"Cu": [2.53, 2.53, 2.53, 2.53, 2.53, 2.53, 2.53, 2.53, 2.53, 2.53, 2.53, 2.53]}, "next_atom_beyond_those_A": 3.58, "Voronoi_volume_A3": 11.4}, "nearest_atom_to_that_site_now_A": 2.48, "Ta_to_that_A": 6.68, "over_the_lowest_form_eV": {"r²SCAN": 0.0}}, {"form": "B", "Ta": {"neighbours_A": {"Cu": [2.55, 2.55, 2.55, 2.55, 2.58, 2.58, 2.64, 2.64, 2.64, 2.64, 2.67]}, "next_atom_beyond_those_A": 3.39, "Voronoi_volume_A3": 13.5, "from_the_nearest_Cu_site_A": 0.16, "Bader_charge_e": 1.19, "moment_muB": 0.0}, "emptiest_Cu_site_before_it_was_emptied": {"neighbours_A": {"Cu": [2.53, 2.53, 2.53, 2.53, 2.53, 2.53, 2.53, 2.53, 2.53, 2.53, 2.53, 2.53]}, "next_atom_beyond_those_A": 3.58, "Voronoi_volume_A3": 11.4}, "nearest_atom_to_that_site_now_A": 2.36, "Ta_to_that_A": 2.36, "over_the_lowest_form_eV": {"r²SCAN": 0.01}}, {"form": "C", "Ta": {"neighbours_A": {"Cu": [2.58, 2.58, 2.58, 2.58, 2.59, 2.59, 2.6, 2.6, 2.6, 2.6, 2.61, 2.62]}, "next_atom_beyond_those_A": 3.55, "Voronoi_volume_A3": 12.3, "from_the_nearest_Cu_site_A": 0.03, "Bader_charge_e": 1.18, "moment_muB": 0.0}, "emptiest_Cu_site_before_it_was_emptied": {"neighbours_A": {"Cu": [2.53, 2.53, 2.53, 2.53, 2.53, 2.53, 2.53, 2.53, 2.53, 2.53, 2.53, 2.53]}, "next_atom_beyond_those_A": 3.58, "Voronoi_volume_A3": 11.4}, "nearest_atom_to_that_site_now_A": 2.41, "Ta_to_that_A": 5.03, "over_the_lowest_form_eV": {"r²SCAN": 0.02}}, {"form": "D", "Ta": {"neighbours_A": {"Cu": [2.58, 2.58, 2.58, 2.59, 2.59, 2.59, 2.59, 2.59, 2.59, 2.59, 2.59, 2.59]}, "next_atom_beyond_those_A": 3.57, "Voronoi_volume_A3": 12.2, "from_the_nearest_Cu_site_A": 0.0, "Bader_charge_e": 1.17, "moment_muB": 0.0}, "emptiest_Cu_site_before_it_was_emptied": {"neighbours_A": {"Cu": [2.53, 2.53, 2.53, 2.53, 2.53, 2.53, 2.53, 2.53, 2.53, 2.53, 2.53, 2.53]}, "next_atom_beyond_those_A": 3.58, "Voronoi_volume_A3": 11.4}, "nearest_atom_to_that_site_now_A": 2.48, "Ta_to_that_A": 3.58, "over_the_lowest_form_eV": {"r²SCAN": 0.06}}], "lowest_form_over_the_lowest_state_of_Ta_here_eV": {"r²SCAN": 1.12, "PBEsol": 1.22, "RPBE": 0.97}, "main_hops": [{"hop": 1, "between_forms": ["B", "B"], "atoms_that_move_A": [["Ta", 2.2]], "Ta_at_the_top": {"neighbours_A": {"Cu": [2.45, 2.45, 2.45, 2.45, 2.75, 2.75, 2.75, 2.75]}, "next_atom_beyond_those_A": 3.27, "Voronoi_volume_A3": 15.1, "Bader_charge_e": 1.21, "moment_muB": 0.0}, "top_over_its_two_ends_eV": {"r²SCAN": [0.76, 0.76]}, "top_over_the_lowest_form_eV": {"r²SCAN": 0.77}}], "lowest_route_in_any_direction": {"hops_in_a_repeat": 5, "repeat_A": 2.53, "highest_hop": 1, "migration_barrier_eV": {"r²SCAN": 0.77, "PBEsol": 0.75, "RPBE": 0.79}}}, {"defect": "Ta as an interstitial, or on a site beside an interstitial Cu atom", "not_calculated": "The learned potential put this defect's forms, and any routes that it found, over 1 eV above another's."}], "at_the_boundary": [{"defect": "Ta on a site", "searched": {"PET-MAD": {"starts": 28, "forms": 12}, "r²SCAN": {"forms": 3}}, "forms": [{"form": "A", "Ta": {"height_A": 1.54, "neighbours_A": {"Cu": [2.57, 2.57, 2.58, 2.58, 2.63, 2.63, 2.66, 2.66, 2.68, 2.69, 2.69, 2.77, 2.77]}, "next_atom_beyond_those_A": 3.57, "Voronoi_volume_A3": 12.8, "from_the_nearest_Cu_site_A": 0.03, "Bader_charge_e": 1.19, "moment_muB": 0.0}, "over_the_lowest_form_eV": {"r²SCAN": 0.0}}, {"form": "B", "Ta": {"height_A": 0.9, "neighbours_A": {"Cu": [2.54, 2.58, 2.58, 2.58, 2.59, 2.62, 2.62, 2.64, 2.83, 2.83, 2.89, 2.89, 2.96]}, "next_atom_beyond_those_A": 3.37, "Voronoi_volume_A3": 13.5, "from_the_nearest_Cu_site_A": 0.14, "Bader_charge_e": 1.24, "moment_muB": 0.0}, "over_the_lowest_form_eV": {"r²SCAN": 0.01}}, {"form": "C", "Ta": {"height_A": 3.19, "neighbours_A": {"Cu": [2.54, 2.55, 2.55, 2.58, 2.58, 2.62, 2.62, 2.73, 2.74, 2.76, 2.76, 2.81, 2.86]}, "next_atom_beyond_those_A": 3.47, "Voronoi_volume_A3": 13.0, "from_the_nearest_Cu_site_A": 0.06, "Bader_charge_e": 1.22, "moment_muB": 0.0}, "over_the_lowest_form_eV": {"r²SCAN": 0.06}}], "lowest_form_over_the_lowest_state_of_Ta_here_eV": {"r²SCAN": 0.0, "PBEsol": 0.0, "RPBE": 0.0}}, {"defect": "Ta in place of Cu, with one Cu vacancy", "searched": {"PET-MAD": {"starts": 272, "forms": 288, "paths": 890}, "r²SCAN": {"forms": 32, "paths": 22, "further_tops_looked_at": 24}}, "forms": [{"form": "A", "Ta": {"height_A": 0.92, "neighbours_A": {"Cu": [2.51, 2.55, 2.58, 2.6, 2.64, 2.66, 2.72, 2.74, 2.79, 2.81, 2.81, 2.95]}, "next_atom_beyond_those_A": 3.19, "Voronoi_volume_A3": 14.2, "from_the_nearest_Cu_site_A": 0.34, "Bader_charge_e": 1.23, "moment_muB": 0.0}, "emptiest_Cu_site_before_it_was_emptied": {"height_A": 0.92, "neighbours_A": {"Cu": [2.42, 2.42, 2.45, 2.45, 2.45, 2.45, 2.49, 2.49, 2.52, 2.53, 2.53, 2.93]}, "next_atom_beyond_those_A": 3.57, "Voronoi_volume_A3": 11.0}, "nearest_atom_to_that_site_now_A": 2.11, "Ta_to_that_A": 2.11, "over_the_lowest_form_eV": {"r²SCAN": 0.0}}, {"form": "B", "Ta": {"height_A": 0.89, "neighbours_A": {"Cu": [2.56, 2.58, 2.6, 2.6, 2.6, 2.6, 2.65, 2.65, 2.8, 2.81, 2.82, 2.83, 2.99]}, "next_atom_beyond_those_A": 3.29, "Voronoi_volume_A3": 13.4, "from_the_nearest_Cu_site_A": 0.14, "Bader_charge_e": 1.24, "moment_muB": 0.0}, "emptiest_Cu_site_before_it_was_emptied": {"height_A": 0.92, "neighbours_A": {"Cu": [2.42, 2.42, 2.45, 2.45, 2.45, 2.45, 2.49, 2.49, 2.52, 2.53, 2.53, 2.93]}, "next_atom_beyond_those_A": 3.57, "Voronoi_volume_A3": 11.0}, "nearest_atom_to_that_site_now_A": 2.15, "Ta_to_that_A": 4.25, "over_the_lowest_form_eV": {"r²SCAN": 0.01}}, {"form": "C", "Ta": {"height_A": 3.15, "neighbours_A": {"Cu": [2.52, 2.53, 2.62, 2.65, 2.65, 2.69, 2.7, 2.71, 2.71, 2.73, 2.79, 2.8]}, "next_atom_beyond_those_A": 3.42, "Voronoi_volume_A3": 14.0, "from_the_nearest_Cu_site_A": 0.26, "Bader_charge_e": 1.22, "moment_muB": -0.0}, "emptiest_Cu_site_before_it_was_emptied": {"height_A": 2.96, "neighbours_A": {"Cu": [2.42, 2.42, 2.43, 2.43, 2.46, 2.46, 2.48, 2.5, 2.5, 2.53, 2.53]}, "next_atom_beyond_those_A": 3.19, "Voronoi_volume_A3": 11.0}, "nearest_atom_to_that_site_now_A": 2.21, "Ta_to_that_A": 2.21, "over_the_lowest_form_eV": {"r²SCAN": 0.01}}, {"form": "D", "Ta": {"height_A": 1.46, "neighbours_A": {"Cu": [2.56, 2.57, 2.58, 2.59, 2.6, 2.68, 2.68, 2.68, 2.69, 2.72, 2.72, 2.75, 2.81]}, "next_atom_beyond_those_A": 3.47, "Voronoi_volume_A3": 12.9, "from_the_nearest_Cu_site_A": 0.16, "Bader_charge_e": 1.2, "moment_muB": 0.0}, "emptiest_Cu_site_before_it_was_emptied": {"height_A": 0.92, "neighbours_A": {"Cu": [2.42, 2.42, 2.45, 2.45, 2.45, 2.45, 2.49, 2.49, 2.52, 2.53, 2.53, 2.93]}, "next_atom_beyond_those_A": 3.57, "Voronoi_volume_A3": 11.0}, "nearest_atom_to_that_site_now_A": 2.25, "Ta_to_that_A": 4.28, "over_the_lowest_form_eV": {"r²SCAN": 0.04}}, {"form": "E", "Ta": {"height_A": 0.15, "neighbours_A": {"Cu": [2.51, 2.53, 2.55, 2.57, 2.58, 2.61, 2.67, 2.68, 2.7, 2.71]}, "next_atom_beyond_those_A": 3.07, "Voronoi_volume_A3": 14.0, "from_the_nearest_Cu_site_A": 0.23, "Bader_charge_e": 1.21, "moment_muB": 0.0}, "emptiest_Cu_site_before_it_was_emptied": {"height_A": 0.14, "neighbours_A": {"Cu": [2.41, 2.44, 2.49, 2.49, 2.53, 2.53, 2.54, 2.54, 2.55, 2.55, 2.56]}, "next_atom_beyond_those_A": 3.46, "Voronoi_volume_A3": 11.7}, "nearest_atom_to_that_site_now_A": 2.1, "Ta_to_that_A": 2.3, "over_the_lowest_form_eV": {"r²SCAN": 0.36}}, {"form": "F", "Ta": {"height_A": 0.98, "neighbours_A": {"Cu": [2.52, 2.52, 2.55, 2.55, 2.58, 2.58, 2.61, 2.61, 2.65, 2.67]}, "next_atom_beyond_those_A": 3.32, "Voronoi_volume_A3": 14.0, "from_the_nearest_Cu_site_A": 0.36, "Bader_charge_e": 1.2, "moment_muB": 0.0}, "emptiest_Cu_site_before_it_was_emptied": {"height_A": 0.87, "neighbours_A": {"Cu": [2.44, 2.45, 2.45, 2.5, 2.5, 2.53, 2.53, 2.56, 2.71, 2.71, 2.79, 2.79]}, "next_atom_beyond_those_A": 3.19, "Voronoi_volume_A3": 12.0}, "nearest_atom_to_that_site_now_A": 2.25, "Ta_to_that_A": 2.25, "over_the_lowest_form_eV": {"r²SCAN": 0.63}}, {"form": "G", "Ta": {"height_A": 1.11, "neighbours_A": {"Cu": [2.52, 2.53, 2.55, 2.55, 2.56, 2.58, 2.58, 2.59, 2.61, 2.62, 2.63]}, "next_atom_beyond_those_A": 3.42, "Voronoi_volume_A3": 12.6, "from_the_nearest_Cu_site_A": 0.02, "Bader_charge_e": 1.18, "moment_muB": 0.0}, "emptiest_Cu_site_before_it_was_emptied": {"height_A": 0.14, "neighbours_A": {"Cu": [2.41, 2.44, 2.49, 2.49, 2.53, 2.53, 2.54, 2.54, 2.55, 2.55, 2.56]}, "next_atom_beyond_those_A": 3.46, "Voronoi_volume_A3": 11.7}, "nearest_atom_to_that_site_now_A": 2.24, "Ta_to_that_A": 3.61, "over_the_lowest_form_eV": {"r²SCAN": 0.66}}, {"form": "H", "Ta": {"height_A": 1.1, "neighbours_A": {"Cu": [2.53, 2.54, 2.55, 2.56, 2.56, 2.58, 2.58, 2.59, 2.6, 2.62, 2.63]}, "next_atom_beyond_those_A": 3.47, "Voronoi_volume_A3": 12.7, "from_the_nearest_Cu_site_A": 0.07, "Bader_charge_e": 1.17, "moment_muB": 0.0}, "emptiest_Cu_site_before_it_was_emptied": {"height_A": 0.87, "neighbours_A": {"Cu": [2.44, 2.45, 2.45, 2.5, 2.5, 2.53, 2.53, 2.56, 2.71, 2.71, 2.79, 2.79]}, "next_atom_beyond_those_A": 3.19, "Voronoi_volume_A3": 12.0}, "nearest_atom_to_that_site_now_A": 2.27, "Ta_to_that_A": 3.56, "over_the_lowest_form_eV": {"r²SCAN": 0.76}}], "main_hops": [{"hop": 1, "between_forms": ["one that isn't listed", "E"], "atoms_that_move_A": [["Cu", 2.05]], "Cu_at_the_top": {"height_A": 1.47, "neighbours_A": {"Cu": [2.36, 2.47, 2.47, 2.67, 2.72, 2.78, 2.96, 2.97, 2.98, 3.01], "Ta": [2.79]}, "next_atom_beyond_those_A": 3.06, "Voronoi_volume_A3": 14.9, "Bader_charge_e": 0.05, "moment_muB": 0.0}, "top_over_the_lowest_form_eV": {"r²SCAN": 0.6}}, {"hop": 2, "between_forms": ["one that isn't listed", "one that isn't listed"], "atoms_that_move_A": [["Cu", 2.34], ["Ta", 1.49]], "Ta_at_the_top": {"height_A": 0.23, "neighbours_A": {"Cu": [2.51, 2.55, 2.55, 2.57, 2.59, 2.61, 2.61, 2.62, 2.63, 2.64, 2.66, 3.0]}, "next_atom_beyond_those_A": 3.4, "Voronoi_volume_A3": 12.8, "Bader_charge_e": 1.2, "moment_muB": 0.0}, "top_over_the_lowest_form_eV": {"r²SCAN": 0.61}}, {"hop": 3, "between_forms": ["E", "E"], "atoms_that_move_A": [["Ta", 2.07]], "Ta_at_the_top": {"height_A": 0.27, "neighbours_A": {"Cu": [2.46, 2.48, 2.5, 2.59, 2.6, 2.7, 2.7, 2.71, 2.71]}, "next_atom_beyond_those_A": 3.29, "Voronoi_volume_A3": 14.8, "Bader_charge_e": 1.2, "moment_muB": 0.0}, "top_over_its_two_ends_eV": {"r²SCAN": [0.26, 0.26]}, "top_over_the_lowest_form_eV": {"r²SCAN": 0.62}}, {"hop": 4, "between_forms": ["F", "A"], "atoms_that_move_A": [["Cu", 2.61], ["Ta", 2.15]], "Ta_at_the_top": {"height_A": 0.32, "neighbours_A": {"Cu": [2.47, 2.47, 2.48, 2.48, 2.72, 2.72, 2.73, 2.78, 2.79]}, "next_atom_beyond_those_A": 3.21, "Voronoi_volume_A3": 15.0, "Bader_charge_e": 1.19, "moment_muB": 0.0}, "top_over_its_two_ends_eV": {"r²SCAN": [0.31, 0.95]}, "top_over_the_lowest_form_eV": {"r²SCAN": 0.95}}, {"hop": 5, "between_forms": ["H", "one that isn't listed"], "atoms_that_move_A": [["Cu", 1.93]], "Cu_at_the_top": {"height_A": 1.11, "neighbours_A": {"Cu": [2.33, 2.36, 2.38, 2.46, 2.51, 2.65, 2.83], "Ta": [2.61]}, "next_atom_beyond_those_A": 3.11, "Voronoi_volume_A3": 14.2, "Bader_charge_e": -0.04, "moment_muB": 0.0}, "top_over_the_lowest_form_eV": {"r²SCAN": 0.98}}, {"hop": 6, "between_forms": ["G", "H"], "atoms_that_move_A": [["Cu", 2.26]], "Cu_at_the_top": {"height_A": 0.13, "neighbours_A": {"Cu": [2.4, 2.42, 2.42, 2.43, 2.59, 2.66, 2.84, 2.85, 2.89, 2.9]}, "next_atom_beyond_those_A": 3.19, "Voronoi_volume_A3": 14.6, "Bader_charge_e": 0.09, "moment_muB": 0.0}, "top_over_its_two_ends_eV": {"r²SCAN": [0.38, 0.28]}, "top_over_the_lowest_form_eV": {"r²SCAN": 1.04}}], "lowest_route_along_[1-10]": {"hops_in_a_repeat": 5, "repeat_A": {"[1-10]": 2.53, "[11-1]": 0.0}, "highest_hop": 3, "migration_barrier_eV": {"r²SCAN": 0.62, "PBEsol": 0.64, "RPBE": 0.58}}, "lowest_route_along_[11-1]": {"hops_in_a_repeat": 20, "repeat_A": {"[1-10]": 0.0, "[11-1]": 6.19}, "highest_hop": 6, "migration_barrier_eV": {"r²SCAN": 1.04, "PBEsol": 1.07, "RPBE": 0.82}}}, {"defect": "Ta as an interstitial, or on a site beside an interstitial Cu atom", "searched": {"PET-MAD": {"starts": 193, "forms": 79, "paths": 943}, "r²SCAN": {"forms": 19, "paths": 6, "further_tops_looked_at": 17}}, "forms": [{"form": "A", "Ta": {"height_A": 2.03, "neighbours_A": {"Cu": [2.54, 2.56, 2.58, 2.59, 2.63, 2.63, 2.63, 2.63, 2.84, 2.95, 2.95, 3.03, 3.12]}, "next_atom_beyond_those_A": 3.31, "Voronoi_volume_A3": 14.0, "from_the_nearest_Cu_site_A": 0.7, "Bader_charge_e": 1.25, "moment_muB": 0.0}, "Cu_atom_farthest_off_a_site": {"height_A": 1.07, "neighbours_A": {"Cu": [2.21, 2.22, 2.32, 2.33, 2.36, 2.47, 2.47, 2.49, 2.67, 2.82]}, "next_atom_beyond_those_A": 3.36, "Voronoi_volume_A3": 10.8, "from_the_nearest_Cu_site_A": 1.59}, "Ta_to_that_A": 3.6, "host_atoms_well_off_their_sites": 7, "over_the_lowest_form_eV": {"r²SCAN": 0.0}}, {"form": "B", "Ta": {"height_A": 1.61, "neighbours_A": {"Cu": [2.59, 2.59, 2.61, 2.61, 2.65, 2.66, 2.68, 2.69, 2.69, 2.7, 2.72, 2.75, 2.89]}, "next_atom_beyond_those_A": 3.49, "Voronoi_volume_A3": 13.4, "from_the_nearest_Cu_site_A": 0.15, "Bader_charge_e": 1.23, "moment_muB": 0.0}, "Cu_atom_farthest_off_a_site": {"height_A": 0.11, "neighbours_A": {"Cu": [2.21, 2.23, 2.3, 2.4, 2.43, 2.45, 2.46, 2.46, 2.82], "Ta": [2.7]}, "next_atom_beyond_those_A": 3.26, "Voronoi_volume_A3": 10.8, "from_the_nearest_Cu_site_A": 1.43}, "Ta_to_that_A": 2.7, "host_atoms_well_off_their_sites": 2, "over_the_lowest_form_eV": {"r²SCAN": 0.0}}, {"form": "C", "Ta": {"height_A": 0.97, "neighbours_A": {"Cu": [2.59, 2.59, 2.62, 2.62, 2.63, 2.63, 2.66, 2.67, 2.67, 2.69, 2.74, 2.75]}, "next_atom_beyond_those_A": 3.41, "Voronoi_volume_A3": 13.6, "from_the_nearest_Cu_site_A": 0.53, "Bader_charge_e": 1.24, "moment_muB": 0.0}, "Cu_atom_farthest_off_a_site": {"height_A": 1.07, "neighbours_A": {"Cu": [2.21, 2.24, 2.34, 2.35, 2.38, 2.47, 2.54, 2.54], "Ta": [2.62]}, "next_atom_beyond_those_A": 2.9, "Voronoi_volume_A3": 11.1, "from_the_nearest_Cu_site_A": 1.5}, "Ta_to_that_A": 2.62, "host_atoms_well_off_their_sites": 5, "over_the_lowest_form_eV": {"r²SCAN": 0.06}}, {"form": "D", "Ta": {"height_A": 2.16, "neighbours_A": {"Cu": [2.55, 2.57, 2.6, 2.62, 2.62, 2.66, 2.66, 2.67, 2.83, 2.88, 2.92, 2.93, 3.18, 3.18]}, "next_atom_beyond_those_A": 3.24, "Voronoi_volume_A3": 14.0, "from_the_nearest_Cu_site_A": 0.49, "Bader_charge_e": 1.28, "moment_muB": 0.0}, "Cu_atom_farthest_off_a_site": {"height_A": 0.1, "neighbours_A": {"Cu": [2.19, 2.29, 2.29, 2.33, 2.38, 2.42, 2.48, 2.57, 2.68, 2.7]}, "next_atom_beyond_those_A": 3.35, "Voronoi_volume_A3": 11.0, "from_the_nearest_Cu_site_A": 1.18}, "Ta_to_that_A": 4.45, "host_atoms_well_off_their_sites": 2, "over_the_lowest_form_eV": {"r²SCAN": 0.13}}, {"form": "E", "Ta": {"height_A": 2.08, "neighbours_A": {"Cu": [2.52, 2.53, 2.54, 2.54, 2.56, 2.56, 2.58, 2.58, 2.59, 2.61, 2.65, 2.94]}, "next_atom_beyond_those_A": 3.57, "Voronoi_volume_A3": 12.3, "from_the_nearest_Cu_site_A": 0.73, "Bader_charge_e": 1.15, "moment_muB": 0.0}, "Cu_atom_farthest_off_a_site": {"height_A": 1.13, "neighbours_A": {"Cu": [2.23, 2.23, 2.32, 2.33, 2.36, 2.46, 2.47, 2.54, 2.71, 2.72]}, "next_atom_beyond_those_A": 3.29, "Voronoi_volume_A3": 10.8, "from_the_nearest_Cu_site_A": 1.58}, "Ta_to_that_A": 4.08, "host_atoms_well_off_their_sites": 8, "over_the_lowest_form_eV": {"r²SCAN": 0.82}}, {"form": "F", "Ta": {"height_A": 2.46, "neighbours_A": {"Cu": [2.43, 2.44, 2.53, 2.54, 2.54, 2.55, 2.61, 2.61, 2.75, 2.92, 2.92]}, "next_atom_beyond_those_A": 3.31, "Voronoi_volume_A3": 13.3, "from_the_nearest_Cu_site_A": 1.42, "Bader_charge_e": 1.2, "moment_muB": -0.0}, "host_atoms_well_off_their_sites": 5, "over_the_lowest_form_eV": {"r²SCAN": 1.14}}], "main_hops": [{"hop": 1, "between_forms": ["D", "D"], "atoms_that_move_A": [["Cu", 3.39], ["Cu", 3.39], ["Ta", 2.73], ["Cu", 1.77], ["Cu", 1.77]], "Ta_at_the_top": {"height_A": 2.36, "neighbours_A": {"Cu": [2.43, 2.44, 2.44, 2.48, 2.54]}, "next_atom_beyond_those_A": 2.92, "Voronoi_volume_A3": 14.4, "Bader_charge_e": 1.29, "moment_muB": 0.0}, "top_over_its_two_ends_eV": {"r²SCAN": [0.73, 0.73]}, "top_over_the_lowest_form_eV": {"r²SCAN": 0.86}}, {"hop": 2, "between_forms": ["C", "one that isn't listed"], "atoms_that_move_A": [["Cu", 2.27], ["Cu", 2.07], ["Ta", 2.04], ["Cu", 1.92], ["Cu", 1.86], ["Cu", 0.9], ["Cu", 0.85]], "Ta_at_the_top": {"height_A": 1.01, "neighbours_A": {"Cu": [2.52, 2.58, 2.58, 2.59, 2.59, 2.63, 2.66, 2.73, 2.75, 2.86, 2.9, 3.14, 3.17, 3.24]}, "next_atom_beyond_those_A": 3.59, "Voronoi_volume_A3": 14.0, "Bader_charge_e": 1.23, "moment_muB": 0.0}, "top_over_the_lowest_form_eV": {"r²SCAN": 1.07}}, {"hop": 3, "between_forms": ["F", "D"], "atoms_that_move_A": [["Cu", 2.16], ["Cu", 2.03], ["Ta", 1.54], ["Cu", 1.32], ["Cu", 1.29]], "Ta_at_the_top": {"height_A": 2.47, "neighbours_A": {"Cu": [2.45, 2.49, 2.54, 2.55, 2.55, 2.6, 2.62, 2.64, 2.7, 2.76, 2.94]}, "next_atom_beyond_those_A": 3.3, "Voronoi_volume_A3": 13.4, "Bader_charge_e": 1.22, "moment_muB": 0.0}, "top_over_its_two_ends_eV": {"r²SCAN": [0.01, 1.02]}, "top_over_the_lowest_form_eV": {"r²SCAN": 1.15}}, {"hop": 4, "between_forms": ["E", "F"], "atoms_that_move_A": [["Cu", 1.72], ["Cu", 1.59], ["Ta", 0.93]], "Ta_at_the_top": {"height_A": 2.45, "neighbours_A": {"Cu": [2.43, 2.45, 2.53, 2.55, 2.55, 2.56, 2.61, 2.63, 2.74, 2.85, 2.93]}, "next_atom_beyond_those_A": 3.26, "Voronoi_volume_A3": 13.3, "Bader_charge_e": 1.2, "moment_muB": 0.0}, "top_over_its_two_ends_eV": {"r²SCAN": [0.34, 0.02]}, "top_over_the_lowest_form_eV": {"r²SCAN": 1.16}}], "lowest_route_along_[1-10]": {"hops_in_a_repeat": 8, "repeat_A": {"[1-10]": 2.53, "[11-1]": 0.0}, "highest_hop": 1, "migration_barrier_eV": {"r²SCAN": 0.86, "PBEsol": 0.92, "RPBE": 0.82}}, "lowest_route_along_[11-1]": {"highest_hop": 4, "migration_barrier_eV": {"r²SCAN": 1.16, "PBEsol": 1.21, "RPBE": 0.98}}}], "result": {"in the perfect crystal": {"carried_in_r²SCAN_by": "Ta in place of Cu, with one Cu vacancy", "activation_energy_eV": {"r²SCAN": 1.89, "PBEsol": 1.97, "RPBE": 1.76}}, "along [1-10]": {"carried_in_r²SCAN_by": "Ta in place of Cu, with one Cu vacancy", "activation_energy_eV": {"r²SCAN": 1.35, "PBEsol": 1.46, "RPBE": 1.26}}, "along [11-1]": {"carried_in_r²SCAN_by": "Ta in place of Cu, with one Cu vacancy", "activation_energy_eV": {"r²SCAN": 1.78, "PBEsol": 1.89, "RPBE": 1.51}}, "segregation_energy_eV_negative_if_bound": {"r²SCAN": -0.29, "PBEsol": -0.3, "RPBE": -0.23}, "easiest_top_over_the_lowest_state_in_the_perfect_crystal_eV": {"r²SCAN": 1.06, "PBEsol": 1.15, "RPBE": 1.03}, "easiest_direction_less_the_perfect_crystal_eV": {"r²SCAN": -0.53, "PBEsol": -0.51, "RPBE": -0.5}, "agreement": "The methods agree on the sign. In r²SCAN, PBEsol and RPBE the activation energy is lower along the boundary. They span 0.03 eV, or 6% of the largest.", "with_the_segregation_energy_counted": {"about": "That difference plus the segregation energy is the change in the activation energy of the flux of Ta, while it's dilute and in equilibrium with the perfect crystal. A strongly bound one soon fills its sites, and then gains less.", "easiest_direction_less_the_perfect_crystal_eV": {"r²SCAN": -0.82, "PBEsol": -0.82, "RPBE": -0.73}, "agreement": "The methods agree on the sign. In r²SCAN, PBEsol and RPBE that flux has a lower activation energy along the boundary. They span 0.09 eV, or 11% of the largest."}, "log10_rates": {"about": "The common logarithm of (kT/h) exp(−E/kT), per second, with that activation energy as E. The prefactor is assumed, and entropies and correlation are left out, so it may be off by a few powers of ten.", "at_100_C": {"easiest direction": {"r²SCAN": -5.3, "PBEsol": -6.8, "RPBE": -4.1, "spread": 2.7}, "perfect crystal": {"r²SCAN": -12.6, "PBEsol": -13.7, "RPBE": -10.9, "spread": 2.8}}, "at_400_C": {"easiest direction": {"r²SCAN": 3.0, "PBEsol": 2.2, "RPBE": 3.7, "spread": 1.5}, "perfect crystal": {"r²SCAN": -1.0, "PBEsol": -1.6, "RPBE": -0.0, "spread": 1.6}}}}, "structures": {"of": "Ta in place of Cu, with one Cu vacancy, at the boundary, relaxed in r²SCAN", "cell_A": [[5.0567, 6.1932, 0.0], [-5.0567, 6.1932, 0.0], [0.0, 0.0, 42.5377]], "boundary_at_z_A": 21.27, "symbols": "Cu Cu Cu Cu Cu Cu Cu Cu Cu Cu Cu Cu Cu Cu Cu Cu Cu Cu Cu Cu Cu Cu Cu Cu Cu Cu Cu Cu Cu Cu Cu Cu Cu Cu Cu Cu Cu Cu Cu Cu Cu Cu Cu Cu Cu Cu Cu Cu Cu Cu Cu Cu Cu Cu Cu Cu Cu Cu Cu Cu Cu Cu Cu Cu Cu Cu Cu Cu Cu Cu Cu Cu Cu Cu Cu Cu Cu Cu Cu Cu Cu Cu Cu Cu Cu Cu Cu Cu Cu Cu Cu Cu Cu Cu Cu Cu Cu Cu Cu Cu Cu Cu Cu Cu Cu Cu Cu Cu Cu Cu Cu Cu Cu Cu Cu Cu Cu Cu Cu Cu Cu Cu Cu Cu Cu Cu Cu Cu Cu Cu Cu Cu Cu Cu Cu Cu Cu Cu Cu Cu Cu Cu Cu Cu Cu Cu Cu Cu Cu Cu Cu Cu Cu Cu Cu Cu Cu Cu Cu Cu Cu Cu Cu Cu Cu Cu Cu Cu Cu Cu Cu Cu Cu Cu Cu Cu Cu Cu Cu Cu Cu Cu Cu Cu Cu Cu Cu Cu Cu Cu Cu Cu Cu Cu Cu Cu Cu Cu Cu Cu Cu Cu Cu Cu Cu Cu Cu Cu Cu Cu Cu Cu Cu Cu Cu Cu Cu Cu Cu Cu Cu Cu Cu Cu Cu Cu Cu Cu Cu Cu Ta", "lowest_form_A": [[-1.26, 10.34, 0.87], [-2.53, 6.25, 0.92], [-2.53, 9.82, 40.98], [-1.26, 11.95, 41.42], [-1.26, 8.12, 42.4], [1.26, 4.15, 0.87], [0.0, 0.06, 0.92], [0.0, 3.63, 40.98], [1.26, 5.76, 41.42], [1.26, 1.93, 42.4], [1.26, 10.34, 0.87], [0.0, 6.25, 0.92], [0.0, 9.82, 40.98], [1.26, 11.95, 41.42], [1.26, 8.12, 42.4], [3.79, 10.34, 0.87], [2.53, 6.25, 0.92], [2.53, 9.82, 40.98], [3.79, 11.95, 41.42], [3.79, 8.12, 42.4], [-2.53, 8.51, 2.03], [-1.27, 6.55, 2.95], [-2.53, 10.65, 3.26], [-1.27, 8.67, 4.22], [-2.54, 6.6, 5.03], [-1.28, 10.73, 5.58], [-2.54, 8.68, 6.41], [-1.28, 6.6, 7.16], [-2.55, 10.73, 7.82], [-1.29, 8.67, 8.6], [-2.55, 6.59, 9.33], [-1.29, 10.72, 10.03], [-2.56, 8.65, 10.79], [-1.3, 6.58, 11.51], [-2.56, 10.71, 12.23], [-1.3, 8.64, 12.98], [-2.57, 6.57, 13.7], [-1.31, 10.69, 14.42], [-2.58, 8.63, 15.19], [-1.3, 6.56, 15.87], [-2.59, 10.68, 16.61], [-1.31, 8.62, 17.39], [-2.58, 6.55, 18.01], [-1.32, 10.67, 18.74], [-2.55, 8.64, 19.73], [-1.33, 6.44, 20.11], [-1.24, 10.32, 21.12], [-2.46, 12.18, 22.12], [-2.46, 10.01, 23.31], [-1.23, 12.05, 24.18], [-2.47, 7.93, 24.63], [-1.22, 9.96, 25.52], [-2.51, 12.03, 26.26], [-1.22, 7.9, 26.91], [-2.49, 9.95, 27.68], [-1.23, 12.01, 28.42], [-2.49, 7.88, 29.11], [-1.23, 9.94, 29.87], [-2.49, 12.0, 30.6], [-1.23, 7.86, 31.31], [-2.5, 9.92, 32.06], [-1.24, 11.98, 32.78], [-2.5, 7.85, 33.5], [-1.24, 9.9, 34.25], [-2.5, 11.96, 34.97], [-1.24, 7.83, 35.68], [-2.51, 9.89, 36.46], [-1.25, 11.95, 37.14], [-2.51, 7.82, 37.85], [-1.25, 9.88, 38.68], [-2.52, 11.92, 39.31], [-1.25, 7.8, 40.01], [-0.0, 2.32, 2.03], [1.26, 0.35, 2.95], [-0.0, 4.46, 3.26], [1.26, 2.48, 4.22], [-0.01, 0.41, 5.03], [1.25, 4.54, 5.58], [-0.01, 2.49, 6.41], [1.25, 0.41, 7.16], [-0.02, 4.54, 7.82], [1.24, 2.47, 8.59], [-0.02, 0.4, 9.33], [1.24, 4.53, 10.03], [-0.03, 2.46, 10.78], [1.23, 0.39, 11.52], [-0.03, 4.51, 12.23], [1.23, 2.45, 12.98], [-0.04, 0.38, 13.7], [1.22, 4.5, 14.42], [-0.05, 2.43, 15.19], [1.21, 0.37, 15.87], [-0.05, 4.49, 16.6], [1.22, 2.44, 17.43], [-0.05, 0.37, 18.03], [1.2, 4.51, 18.8], [-0.03, 2.47, 19.73], [1.22, 0.34, 20.13], [1.28, 4.14, 21.18], [1.33, 1.91, 22.26], [0.05, 3.86, 23.29], [1.26, 5.9, 24.07], [0.04, 1.75, 24.6], [1.31, 3.78, 25.47], [0.04, 5.85, 26.23], [1.31, 1.71, 26.88], [0.05, 3.76, 27.67], [1.3, 5.82, 28.42], [0.04, 1.69, 29.11], [1.3, 3.74, 29.87], [0.03, 5.8, 30.6], [1.3, 1.67, 31.31], [0.03, 3.73, 32.06], [1.29, 5.79, 32.78], [0.03, 1.65, 33.5], [1.29, 3.71, 34.25], [0.02, 5.77, 34.97], [1.28, 1.64, 35.68], [0.02, 3.7, 36.46], [1.28, 5.75, 37.15], [0.01, 1.63, 37.85], [1.27, 3.68, 38.68], [0.01, 5.73, 39.3], [1.27, 1.61, 40.01], [-0.0, 8.51, 2.03], [1.26, 6.55, 2.95], [-0.0, 10.65, 3.26], [1.26, 8.67, 4.22], [-0.01, 6.6, 5.03], [1.25, 10.73, 5.58], [-0.01, 8.68, 6.41], [1.25, 6.6, 7.16], [-0.02, 10.73, 7.82], [1.24, 8.67, 8.6], [-0.02, 6.59, 9.33], [1.24, 10.72, 10.03], [-0.03, 8.65, 10.78], [1.23, 6.58, 11.51], [-0.04, 10.71, 12.23], [1.23, 8.64, 12.98], [-0.04, 6.57, 13.7], [1.22, 10.69, 14.41], [-0.04, 8.63, 15.18], [1.22, 6.56, 15.89], [-0.05, 10.68, 16.59], [1.22, 8.62, 17.4], [-0.05, 6.55, 18.05], [1.21, 10.66, 18.77], [-0.06, 8.61, 19.65], [1.11, 6.55, 20.33], [1.25, 10.17, 21.17], [1.43, 8.04, 22.43], [0.01, 12.19, 22.13], [0.07, 10.03, 23.35], [1.31, 12.07, 24.18], [0.06, 7.94, 24.69], [1.32, 9.96, 25.53], [0.04, 12.03, 26.27], [1.31, 7.9, 26.93], [0.04, 9.95, 27.7], [1.31, 12.02, 28.42], [0.04, 7.88, 29.13], [1.3, 9.94, 29.87], [0.03, 12.0, 30.59], [1.3, 7.86, 31.31], [0.03, 9.92, 32.06], [1.29, 11.98, 32.78], [0.03, 7.85, 33.5], [1.29, 9.91, 34.25], [0.02, 11.96, 34.97], [1.28, 7.83, 35.68], [0.02, 9.89, 36.45], [1.28, 11.95, 37.14], [0.01, 7.82, 37.85], [1.28, 9.87, 38.68], [0.01, 11.92, 39.31], [1.27, 7.8, 40.01], [2.53, 8.51, 2.03], [3.79, 6.55, 2.95], [2.52, 10.65, 3.26], [3.79, 8.67, 4.22], [2.52, 6.6, 5.03], [3.78, 10.73, 5.58], [2.51, 8.68, 6.41], [3.78, 6.6, 7.16], [2.51, 10.73, 7.82], [3.77, 8.67, 8.6], [2.5, 6.59, 9.33], [3.77, 10.72, 10.03], [2.5, 8.65, 10.78], [3.76, 6.58, 11.51], [2.49, 10.71, 12.23], [3.76, 8.64, 12.98], [2.49, 6.57, 13.7], [3.75, 10.7, 14.41], [2.49, 8.63, 15.18], [3.74, 6.55, 15.89], [2.48, 10.68, 16.59], [3.74, 8.59, 17.4], [2.45, 6.56, 18.08], [3.72, 10.63, 18.74], [2.49, 8.62, 19.71], [3.76, 6.54, 20.13], [3.85, 10.36, 21.15], [3.88, 8.14, 22.18], [2.47, 12.11, 22.09], [2.61, 10.02, 23.34], [3.86, 12.08, 24.05], [2.59, 7.93, 24.68], [3.85, 9.97, 25.5], [2.59, 12.04, 26.26], [3.84, 7.9, 26.9], [2.58, 9.95, 27.69], [3.84, 12.02, 28.42], [2.57, 7.88, 29.12], [3.83, 9.94, 29.87], [2.57, 12.0, 30.6], [3.83, 7.86, 31.32], [2.56, 9.92, 32.06], [3.82, 11.98, 32.79], [2.56, 7.85, 33.5], [3.82, 9.9, 34.25], [2.55, 11.96, 34.97], [3.81, 7.83, 35.68], [2.55, 9.89, 36.46], [3.81, 11.95, 37.14], [2.54, 7.82, 37.85], [3.8, 9.88, 38.68], [2.54, 11.92, 39.3], [3.8, 7.81, 40.01], [-1.07, 7.96, 22.19]], "top_of_the_easiest_route_A": [[-1.26, 10.34, 0.87], [-2.53, 6.25, 0.92], [-2.53, 9.82, 40.98], [-1.26, 11.95, 41.42], [-1.26, 8.12, 42.4], [1.26, 4.15, 0.87], [0.0, 0.06, 0.92], [0.0, 3.63, 40.98], [1.26, 5.76, 41.42], [1.26, 1.93, 42.4], [1.26, 10.34, 0.87], [0.0, 6.25, 0.92], [0.0, 9.82, 40.98], [1.26, 11.95, 41.42], [1.26, 8.12, 42.4], [3.79, 10.34, 0.87], [2.53, 6.25, 0.92], [2.53, 9.82, 40.98], [3.79, 11.95, 41.42], [3.79, 8.12, 42.4], [-2.53, 8.52, 2.03], [-1.26, 6.57, 2.95], [-2.52, 10.67, 3.25], [-1.26, 8.7, 4.21], [-2.52, 6.64, 5.03], [-1.26, 10.77, 5.56], [-2.53, 8.73, 6.4], [-1.26, 6.66, 7.16], [-2.53, 10.79, 7.81], [-1.26, 8.73, 8.59], [-2.53, 6.66, 9.32], [-1.27, 10.79, 10.02], [-2.53, 8.73, 10.77], [-1.26, 6.67, 11.5], [-2.53, 10.79, 12.22], [-1.26, 8.73, 12.96], [-2.53, 6.67, 13.68], [-1.27, 10.8, 14.41], [-2.53, 8.73, 15.16], [-1.26, 6.67, 15.85], [-2.53, 10.8, 16.59], [-1.25, 8.74, 17.35], [-2.54, 6.64, 17.98], [-1.24, 10.8, 18.76], [-2.54, 8.64, 19.47], [-1.26, 6.67, 20.15], [-1.29, 8.42, 22.0], [-2.54, 12.62, 22.38], [-2.54, 10.1, 23.45], [-1.26, 12.06, 24.3], [-2.54, 7.93, 24.55], [-1.25, 9.9, 25.54], [-2.54, 11.95, 26.35], [-1.27, 7.82, 26.85], [-2.53, 9.86, 27.7], [-1.26, 11.93, 28.45], [-2.53, 7.8, 29.1], [-1.26, 9.86, 29.87], [-2.53, 11.93, 30.6], [-1.26, 7.8, 31.3], [-2.53, 9.86, 32.06], [-1.27, 11.92, 32.78], [-2.53, 7.8, 33.49], [-1.26, 9.86, 34.25], [-2.53, 11.92, 34.97], [-1.26, 7.8, 35.68], [-2.53, 9.86, 36.45], [-1.26, 11.92, 37.15], [-2.53, 7.8, 37.85], [-1.26, 9.86, 38.68], [-2.53, 11.91, 39.31], [-1.26, 7.8, 40.01], [0.0, 2.32, 2.03], [1.27, 0.37, 2.95], [0.0, 4.48, 3.25], [1.27, 2.51, 4.21], [0.0, 0.45, 5.03], [1.27, 4.58, 5.56], [0.0, 2.54, 6.4], [1.27, 0.46, 7.16], [0.0, 4.6, 7.81], [1.26, 2.54, 8.59], [0.0, 0.47, 9.32], [1.26, 4.6, 10.02], [-0.0, 2.54, 10.77], [1.26, 0.47, 11.5], [0.0, 4.6, 12.21], [1.26, 2.54, 12.96], [-0.01, 0.48, 13.68], [1.26, 4.6, 14.41], [-0.02, 2.54, 15.16], [1.25, 0.48, 15.85], [-0.02, 4.61, 16.57], [1.24, 2.54, 17.35], [-0.01, 0.5, 18.04], [1.23, 4.61, 18.76], [0.02, 2.65, 19.75], [1.25, 0.47, 20.15], [1.28, 2.23, 22.0], [0.03, 6.24, 22.22], [0.05, 3.96, 23.26], [1.25, 5.87, 24.3], [0.0, 1.77, 24.47], [1.24, 3.71, 25.54], [-0.02, 5.76, 26.33], [1.26, 1.63, 26.85], [-0.02, 3.66, 27.69], [1.25, 5.74, 28.45], [-0.0, 1.61, 29.08], [1.26, 3.66, 29.87], [-0.01, 5.73, 30.61], [1.26, 1.6, 31.3], [-0.0, 3.66, 32.06], [1.26, 5.73, 32.78], [-0.0, 1.6, 33.49], [1.26, 3.66, 34.25], [0.0, 5.73, 34.97], [1.26, 1.6, 35.68], [0.0, 3.66, 36.46], [1.26, 5.72, 37.15], [0.0, 1.6, 37.85], [1.27, 3.66, 38.68], [0.0, 5.72, 39.31], [1.27, 1.6, 40.01], [0.0, 8.52, 2.02], [1.27, 6.57, 2.96], [0.0, 10.67, 3.25], [1.27, 8.7, 4.21], [0.0, 6.64, 5.03], [1.27, 10.77, 5.56], [0.0, 8.73, 6.4], [1.27, 6.66, 7.16], [-0.0, 10.79, 7.81], [1.26, 8.73, 8.58], [0.0, 6.66, 9.32], [1.26, 10.79, 10.02], [0.0, 8.73, 10.77], [1.26, 6.67, 11.5], [-0.0, 10.79, 12.21], [1.26, 8.73, 12.96], [0.0, 6.67, 13.68], [1.26, 10.8, 14.38], [0.01, 8.73, 15.16], [1.26, 6.68, 15.88], [0.01, 10.8, 16.57], [1.26, 8.74, 17.42], [-0.0, 6.69, 18.04], [1.27, 10.81, 18.73], [-0.04, 8.85, 19.75], [1.26, 6.66, 20.19], [1.2, 10.6, 21.13], [1.22, 8.39, 22.07], [-0.04, 12.43, 22.22], [-0.06, 10.15, 23.26], [1.25, 12.05, 24.23], [-0.02, 7.96, 24.47], [1.25, 9.91, 25.47], [0.01, 11.96, 26.33], [1.26, 7.83, 26.81], [0.01, 9.86, 27.69], [1.27, 11.93, 28.45], [-0.0, 7.8, 29.08], [1.27, 9.86, 29.87], [0.0, 11.93, 30.61], [1.26, 7.8, 31.3], [0.0, 9.86, 32.06], [1.26, 11.92, 32.79], [0.0, 7.8, 33.49], [1.26, 9.86, 34.25], [-0.0, 11.92, 34.97], [1.26, 7.8, 35.68], [-0.0, 9.86, 36.46], [1.26, 11.92, 37.15], [0.0, 7.8, 37.85], [1.26, 9.86, 38.68], [0.0, 11.91, 39.31], [1.27, 7.8, 40.01], [2.53, 8.52, 2.02], [3.8, 6.57, 2.95], [2.53, 10.67, 3.25], [3.8, 8.7, 4.21], [2.53, 6.64, 5.03], [3.8, 10.77, 5.56], [2.53, 8.73, 6.4], [3.79, 6.66, 7.16], [2.53, 10.79, 7.81], [3.79, 8.73, 8.58], [2.53, 6.66, 9.32], [3.79, 10.79, 10.02], [2.53, 8.73, 10.77], [3.79, 6.67, 11.5], [2.53, 10.79, 12.2], [3.79, 8.73, 12.96], [2.52, 6.67, 13.69], [3.78, 10.8, 14.38], [2.52, 8.72, 15.17], [3.78, 6.68, 15.88], [2.52, 10.78, 16.55], [3.78, 8.74, 17.42], [2.52, 6.69, 18.06], [3.78, 10.81, 18.73], [2.52, 8.83, 19.75], [3.78, 6.66, 20.19], [3.85, 10.6, 21.13], [3.83, 8.39, 22.07], [2.52, 12.46, 22.2], [2.52, 10.14, 23.26], [3.79, 12.05, 24.23], [2.52, 7.98, 24.49], [3.79, 9.91, 25.47], [2.52, 11.96, 26.3], [3.79, 7.83, 26.81], [2.52, 9.86, 27.66], [3.78, 11.93, 28.45], [2.52, 7.8, 29.07], [3.78, 9.86, 29.87], [2.52, 11.93, 30.61], [3.79, 7.8, 31.3], [2.53, 9.86, 32.06], [3.79, 11.92, 32.79], [2.53, 7.8, 33.49], [3.79, 9.86, 34.25], [2.53, 11.92, 34.97], [3.79, 7.8, 35.68], [2.53, 9.86, 36.46], [3.79, 11.92, 37.15], [2.53, 7.8, 37.85], [3.79, 9.86, 38.68], [2.53, 11.91, 39.31], [3.8, 7.8, 40.01], [-2.53, 10.59, 21.0]]}, "notes_on_the_results": {"doubts": ["For Ta in place of Cu, with one Cu vacancy, at the boundary: in this narrow cell it can travel through its periodic image, by a closed row of displaced atoms or by leaving a part of itself behind, which is no lone defect's route. Such forms, and the hops whose proposed paths do so, were set aside. ", "For Ta as an interstitial, or on a site beside an interstitial Cu atom, at the boundary: in its lowest form the two sides have sheared by 0.6 Å, which one defect couldn't do to a wide boundary, so its energy depends on the cell's coverage.", "For Ta as an interstitial, or on a site beside an interstitial Cu atom, at the boundary: its highest hop along [1-10] moves 5 atoms at once, by 13.1 Å in all, in a cell only 8.0 Å wide, so its barrier may depend on that width."]}, "run_times": ["search for forms and paths on the learned potential PET-MAD, 24 runs (107 to 233 atoms): 2 to 4,444 s each on 8 vCPUs (AMD EPYC, Intel Xeon).", "search for forms and paths on the learned potential PET-MAD, 3 runs (231 to 233 atoms): 3,078 to 13,934 s each on 16 vCPUs (AMD EPYC, Intel Xeon).", "force constants on the learned potential PET-MAD, from which DFT's optimiser starts, 66 runs (231 to 233 atoms): 72 to 345 s each on 8 vCPUs (AMD EPYC, Intel Xeon).", "r²SCAN relaxations of forms, paths and saddles in the DFT code, 76 runs (231 to 233 atoms): 22 to 345 s each on one H100.", "r²SCAN single point, with a search for lower electronic states, in the DFT code, 27 runs (231 to 233 atoms): 63 to 81 s each on one H100.", "PBEsol stresses of the perfect crystal, for its lattice, in the DFT code (1 atoms): 4 s on 16 vCPUs (AMD EPYC).", "PBEsol single point, with a search for lower electronic states, in the DFT code, 12 runs (231 to 233 atoms): 47 to 62 s each on one H100.", "RPBE stresses of the perfect crystal, for its lattice, in the DFT code (1 atoms): 5 s on 16 vCPUs (AMD EPYC).", "RPBE single point, with a search for lower electronic states, in the DFT code, 12 runs (231 to 233 atoms): 48 to 58 s each on one H100.", "r²SCAN relaxations of forms, paths and saddles in the DFT code (233 atoms): 2,740 s on 32 vCPUs (AMD EPYC 9755).", "r²SCAN single point, with a search for lower electronic states, in the DFT code, 7 runs (107 to 232 atoms): 23 to 110 s each on one H200.", "PBEsol single point, with a search for lower electronic states, in the DFT code, 5 runs (107 to 232 atoms): 18 to 45 s each on one H200.", "RPBE single point, with a search for lower electronic states, in the DFT code, 5 runs (107 to 232 atoms): 18 to 41 s each on one H200.", "r²SCAN relaxations of forms, paths and saddles in the DFT code, 8 runs (107 to 108 atoms): 240 to 584 s each on 8 vCPUs (AMD EPYC, Intel Xeon).", "r²SCAN single point, with a search for lower electronic states, in the DFT code (108 atoms): 371 s on 16 vCPUs (AMD EPYC).", "PBEsol single point, with a search for lower electronic states, in the DFT code (108 atoms): 311 s on 8 vCPUs (AMD EPYC).", "RPBE single point, with a search for lower electronic states, in the DFT code (108 atoms): 339 s on 8 vCPUs (AMD EPYC)."]}